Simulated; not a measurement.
{"reaction": "Ni(CO)3(SMe2) → Ni(CO)2(SMe2) + CO", "what": "Loss of CO from tricarbonyl(dimethyl sulfide)nickel as a neutral molecule, in the gas", "ligands": {"CO": "carbonyl", "SMe2": "dimethyl sulfide"}, "about": "Each species is calculated as one uncharged molecule in vacuum, in its lowest form found, whatever its form in a real solid, liquid or vapour. Molecules are chosen to fill series, and some have never been made.", "series": ["Loss of CO from Ni(CO)3Z (Z neutral) as a neutral molecule, in the gas"], "method": {"program": "The DFT code, in Gaussian basis sets, with all electrons and scalar relativity (X2C).", "structures": "Shapes, conformers and spins were searched with the learned potential OrbMol-v2. The lowest few of each spin were then relaxed in PBE0-D3(BJ), which also gave the harmonic vibrations. That used x2c-TZVPPall on C and H, and the energies' basis on other atoms.", "energies": "Single points on those structures, each with a search for lower electronic states, in x2c-TZVPPall (quadruple zeta from K on) with added diffuse functions, and with no counterpoise correction. Open shells are unrestricted, and so is a singlet where that lowers it. Each species has the spin that is lowest in ωB97M-V, which is the main method. ωB97M(2) is a double hybrid.", "CCSD(T)": "On restricted Hartree–Fock orbitals, in x2c-TZVPPall, plus MP2's change on going to x2c-QZVPPall with added diffuse functions. Hf to Hg instead have cc-pwCVTZ-PP and cc-pwCVQZ-PP, with core potentials. The valence is correlated, with any shells just under it, and the rest is frozen. It isn't extrapolated to a complete basis.", "thermal_terms": "An ideal gas at 1 bar, of rigid rotors with PBE0-D3(BJ)'s unscaled harmonic vibrations. The entropy of modes under about 100 cm⁻¹ is damped by Grimme's formula. Only one conformer counts, so entropies and free energies of floppy molecules are rough. All the methods share these terms, and the spin–orbit shift.", "charges_and_bond_orders": "Intrinsic charges and spin populations come from the DFT code's own form of intrinsic atomic orbitals, and bond orders are Wiberg–Mayer indices in similar orbitals.", "spin_orbit_coupling": "Only degenerate radicals' first-order lowering is counted, from their PBE0 orbitals, or for a free atom from the DFT code's built-in PBE atom."}, "check_against_measurements": "On 25 measured binding enthalpies of neutral ligands (mostly CO on transition metals, and amines and ethers on group 13), ωB97M-V is off by a mean of 13 kJ/mol (12%), and misses the marks that were set beforehand. Its changes between like molecules are 52% off, and 23 of the 27 clear ones have the right sign. The other methods' mean errors are PBE0-D3(BJ) 14% (a miss), r²SCAN-D4 17% (a miss), ωB97M(2) 27% (a miss), CCSD(T) 9.9% on 18. CCSD(T)'s leaves out 2 cases with a free Cu atom or opposed spins, withheld by a rule made after this check showed that such values can be far off.", "check_of_the_search": "Of 139 random reactions that were searched again, with 2.5 times the effort and other random starts, 0 of 263 species and 2 of 32 saddles came out over 4 kJ/mol lower. The largest fall in a barrier was 41 kJ/mol (13%). The reaction enthalpies moved by a mean of 0.1 kJ/mol (0.04%). That leaves out 1 whose repeat hadn't ended.", "doubts": ["Some of these results are doubtful; see the notes after them."], "products_less_reactants": {"enthalpy_at_298_K_kJ_per_mol": {"ωB97M-V": 93.1, "PBE0-D3(BJ)": 110.4, "r²SCAN-D4": 135.3, "ωB97M(2)": 144.8, "CCSD(T)": 119.4}, "agreement": "The 5 values agree on its sign. They span 52 kJ/mol, or 56% of ωB97M-V's.", "its_parts_kJ_per_mol": {"ωB97M-V electronic energy": 98.9, "spin–orbit shift": 0.0, "PBE0-D3(BJ) zero-point energy": -8.2, "heating to 298 K": 2.4}, "PBE0-D3(BJ)_entropy_at_298_K_J_per_mol_K": 151, "ωB97M-V_Gibbs_energy_at_1_bar_kJ_per_mol": {"298 K": 48, "500 K": 16, "700 K": -15}, "D3(BJ)_dispersion's_part_of_PBE0's_value_kJ_per_mol": 10.6}, "the_broken_bond_in_PBE0-D3(BJ)": {"ligand": "CO", "distances_Å": {"Ni–C": 1.782}, "bond_order": 0.69, "relaxed_force_constant_N_per_m": 248, "ligand's_intrinsic_charge_e": -0.24, "ligand's_Bader_charge_e": -0.19, "electronic_energy_to_part_the_unrelaxed_fragments_kJ_per_mol": 183, "their_relaxation_afterwards_kJ_per_mol": {"the rest": -65, "the ligand": -1}}, "repeat_with_ωB97M-V's_structures": {"reaction": {"enthalpy_at_298_K_kJ_per_mol": {"ωB97M-V": 93.6, "PBE0-D3(BJ)": 110.4, "r²SCAN-D4": 134.9, "ωB97M(2)": 144.8}, "change_from_the_first_kJ_per_mol": {"ωB97M-V electronic energy": 0.3, "zero-point energy": 0.3}}}, "ceilings_on_the_rate": {"method": "A rough ceiling, as no path was searched: the equilibrium constant, times the rate at which the two products would rejoin if every collision of hard spheres 5 Å across did so, and at most kT/h. A barrier to rejoining, a change of spin or the need to line up makes the real rate lower, perhaps by powers of ten. It's the forward rate alone, in the high-pressure limit, so a small molecule at a reactor's pressure can be far slower, and a surface far faster. The rates aren't checked against measurements, and an error of 10 kJ/mol changes one 8-fold at 300 °C. The methods share their entropies, whose error can be tenfold too, and isn't in the spread.", "200 °C": {"log10_of_the_rate_per_s": {"ωB97M-V": 7.6, "PBE0-D3(BJ)": 5.7, "r²SCAN-D4": 3.0, "ωB97M(2)": 1.9, "CCSD(T)": 4.7}, "spread_across_methods_in_powers_of_ten": 5.7, "in_ωB97M-V": {"set_by": "the products' parting", "ΔH_kJ_per_mol": 92, "log10_of_the_prefactor_of_exp(−ΔH/RT)_per_s": 17.8}}, "300 °C": {"log10_of_the_rate_per_s": {"ωB97M-V": 9.4, "PBE0-D3(BJ)": 7.8, "r²SCAN-D4": 5.6, "ωB97M(2)": 4.7, "CCSD(T)": 7.0}, "spread_across_methods_in_powers_of_ten": 4.7, "in_ωB97M-V": {"set_by": "the products' parting", "ΔH_kJ_per_mol": 91, "log10_of_the_prefactor_of_exp(−ΔH/RT)_per_s": 17.7}}, "400 °C": {"log10_of_the_rate_per_s": {"ωB97M-V": 10.7, "PBE0-D3(BJ)": 9.3, "r²SCAN-D4": 7.4, "ωB97M(2)": 6.6, "CCSD(T)": 8.6}, "spread_across_methods_in_powers_of_ten": 4.0, "in_ωB97M-V": {"set_by": "the products' parting", "ΔH_kJ_per_mol": 90, "log10_of_the_prefactor_of_exp(−ΔH/RT)_per_s": 17.6}}}, "species": [{"species": "Ni(CO)3(SMe2)", "name": "tricarbonyl(dimethyl sulfide)nickel", "formula": "C5H6NiO3S", "spin": "singlet", "starts_relaxed": {"by the learned potential": 24, "by DFT, until clearly higher": 3}, "in_PBE0-D3(BJ)": {"bonds_to_the_centre": [{"ligand": "CO", "count": 3, "distances_Å": {"Ni–C": 1.782}, "bond_order": 0.69, "relaxed_force_constant_N_per_m": 248, "ligand's_intrinsic_charge_e": -0.24}, {"ligand": "SMe2", "count": 1, "distances_Å": {"Ni–S": 2.28}, "bond_order": 0.2, "relaxed_force_constant_N_per_m": 87, "ligand's_intrinsic_charge_e": 0.15}], "angles_degrees": {"C–Ni–C": [112, 113], "C–Ni–S": [105, 106]}, "centre's_charge_e": {"intrinsic": 0.58, "Bader": 0.44}, "dipole_moment_D": 4.17, "highest_filled_level_eV": -6.49, "orbital_gap_eV": 5.43, "zero_point_energy_kJ_per_mol": 267.1, "entropy_at_298_K_J_per_mol_K": 485, "strongest_harmonic_infrared_bands_[cm⁻¹,km/mol]": [[483, 105], [1463, 29], [2102, 2288], [2170, 267], [3056, 34]], "atoms_Å": "Ni 0.000 0.000 0.000; C -0.741 -0.832 1.390; O -1.205 -1.338 2.298; C -0.918 1.446 -0.491; O -1.492 2.386 -0.777; C 1.742 0.305 0.205; O 2.859 0.493 0.329; C 0.947 -2.828 -1.379; S -0.147 -1.453 -1.750; C 0.763 -0.717 -3.112; H 0.521 -3.354 -0.527; H 1.941 -2.467 -1.116; H 1.000 -3.503 -2.233; H 1.764 -0.426 -2.793; H 0.818 -1.418 -3.946; H 0.214 0.171 -3.421"}}, {"species": "Ni(CO)2(SMe2)", "name": "dicarbonyl(dimethyl sulfide)nickel", "formula": "C4H6NiO2S", "spin": "singlet", "starts_relaxed": {"by the learned potential": 24, "by DFT, until clearly higher": 1}, "in_PBE0-D3(BJ)": {"bonds_to_the_centre": [{"ligand": "CO", "count": 2, "distances_Å": {"Ni–C": 1.75}, "bond_order": 0.82, "relaxed_force_constant_N_per_m": 290, "ligand's_intrinsic_charge_e": -0.24}, {"ligand": "SMe2", "count": 1, "distances_Å": {"Ni–S": 2.166}, "bond_order": 0.3, "relaxed_force_constant_N_per_m": 111, "ligand's_intrinsic_charge_e": 0.12}], "angles_degrees": {"C–Ni–C": [123], "C–Ni–S": [119]}, "centre's_charge_e": {"intrinsic": 0.36, "Bader": 0.38}, "dipole_moment_D": 4.71, "highest_filled_level_eV": -6.32, "orbital_gap_eV": 4.65, "zero_point_energy_kJ_per_mol": 245.5, "entropy_at_298_K_J_per_mol_K": 438, "strongest_harmonic_infrared_bands_[cm⁻¹,km/mol]": [[524, 63], [1050, 41], [2078, 1498], [2143, 534], [3059, 39]], "atoms_Å": "Ni 0.000 0.000 0.000; C 1.708 -0.239 -0.295; O 2.834 -0.357 -0.448; C -0.609 1.226 1.091; O -0.952 2.037 1.818; C -0.828 -2.897 -1.368; S -1.420 -1.221 -1.089; C -2.901 -1.583 -0.134; H -1.573 -3.465 -1.925; H -0.605 -3.391 -0.423; H 0.084 -2.816 -1.955; H -3.368 -0.628 0.098; H -3.585 -2.191 -0.728; H -2.649 -2.096 0.793"}}, {"species": "CO", "name": "carbon monoxide", "formula": "CO", "smiles": "[C-]#[O+]", "spin": "singlet"}], "notes_on_the_results": {"doubts": ["ωB97M-V's reaction energy is 26 kJ/mol below CCSD(T)'s 125 (both electronic), so the main value is unsure."]}, "run_times": ["search over shapes, conformers and spins, with the learned potential OrbMol-v2, 3 runs (2 to 16 atoms): 11 to 64 s each on 4 vCPUs (AMD EPYC, Intel Xeon).", "PBE0-D3(BJ) relaxations and vibrations, in the DFT code, 2 runs (14 to 16 atoms): 188 to 628 s each on 8 vCPUs (AMD EPYC).", "single points in four functionals, with PBE0's charges and bond orders, in the DFT code, 4 runs (14 to 16 atoms): 93 to 236 s each on 8 vCPUs (AMD EPYC, Intel Xeon).", "PBE0-D3(BJ) relaxations and vibrations, in the DFT code (2 atoms): 6 s on 4 vCPUs (AMD EPYC).", "single points in four functionals, with PBE0's charges and bond orders, in the DFT code, 2 runs (2 atoms): 9 to 10 s each on 4 vCPUs (AMD EPYC).", "CCSD(T) in a triple-zeta basis, and MP2 in a quadruple-zeta one, in the DFT code, 2 runs (14 to 16 atoms): 455 to 981 s each on 16 vCPUs (AMD EPYC).", "CCSD(T) in a triple-zeta basis, and MP2 in a quadruple-zeta one, in the DFT code (2 atoms): 3 s on 4 vCPUs (AMD EPYC).", "PBE0-D3(BJ) single points of the two unrelaxed fragments, in the DFT code (14 atoms): 33 s on 4 vCPUs (AMD EPYC).", "ωB97M-V relaxation and vibrations, in the DFT code, 2 runs (14 to 16 atoms): 218 to 288 s each on 16 vCPUs (Intel Xeon).", "ωB97M-V relaxation and vibrations, in the DFT code (2 atoms): 14 s on 4 vCPUs (AMD EPYC)."]}